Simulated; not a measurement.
{"formula": "Lu4Al2O9", "space_group": "P2_1/c", "property": "band gap", "method": {"name": "HSE06, without phonons or spin–orbit coupling, but for the values that name the coupling", "program": "dft", "known_error": "In our tests on crystals other than halides to which it gave 4 to 6 eV, HSE06 missed 14 measured band gaps by 0.4 eV on average, nearly always too narrow, and 28 edges of absorption by as much, either way."}, "notes": ["Coordinates of k are in the reciprocal axes of the conventional cell."], "structure": {"cell": {"a": 7.167, "b": 10.219, "c": 11.019, "beta": 107.87}, "sites": [["Lu", "4e", 0.0859, 0.1161, 0.412], ["Lu", "4e", 0.234, 0.6176, 0.7164], ["Lu", "4e", 0.2748, 0.0994, 0.8022], ["Lu", "4e", 0.4074, 0.633, 0.0563], ["Al", "4e", 0.0874, 0.6736, 0.3885], ["Al", "4e", 0.4514, 0.1686, 0.1231], ["O", "4e", 0.0278, 0.5144, 0.3355], ["O", "4e", 0.037, 0.237, 0.7465], ["O", "4e", 0.1149, 0.7383, 0.5402], ["O", "4e", 0.1895, 0.0057, 0.607], ["O", "4e", 0.3167, 0.2353, 0.9776], ["O", "4e", 0.3197, 0.7228, 0.3845], ["O", "4e", 0.3339, -0.0002, 0.3899], ["O", "4e", 0.4313, 0.0009, 0.1388], ["O", "4e", 0.4754, 0.2488, 0.7674]], "relaxed_in": "r²SCAN", "starting_structure": "a calculated one from the Materials Project"}, "values": {"band_gap_eV": 5.83, "gap_type": "indirect, but nearly direct", "valence_top_at": "zone-boundary point k = (0.5, 0, 0)", "conduction_bottom_at": "Γ", "least_direct_gap_eV": 5.85, "least_direct_gap_at": "Γ", "band_gap_with_spin_orbit_eV": 5.62}, "ground_state": {"method": "r²SCAN", "program": "dft", "energy_above_hull_meV_per_atom": 42, "band_gap_eV": 4.66, "magnetic_order": "none"}, "notes_on_the_results": {"notes": ["HSE06 with spin–orbit coupling wasn't run, since it would probably need more memory than a run is given here.", "The gap with spin–orbit coupling is HSE06's, less the 0.21 eV that the coupling takes from the gap in r²SCAN on this structure."]}, "run_times": {"this_property": ["HSE06 single point with band energies (60 atoms, 6 k-points, bands at 7 k-points): 2.0 min on 32 vCPUs (Intel Xeon).", "r²SCAN+SOC single point with band energies (60 atoms, 16 k-points, with a search for the band edges over many further k-points): 69 s on 16 vCPUs (AMD EPYC).", "Together these used 83 vCPU-minutes.", "Of these, the runs added for a study of the band edges with spin–orbit coupling (methods run: r²SCAN+SOC) used 18 vCPU-minutes.", "A calculation may also rest on runs that weren't added for it."]}}